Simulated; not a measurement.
{"formula": "RbCo2As2", "space_group": "I4/mmm", "property": "relaxed structure and formation energy", "method": {"name": "r²SCAN", "program": "dft", "known_error": "On compounds other than oxides and halides in our tests, it missed measured formation enthalpies by 0.06 eV per atom and volumes by 1.6% on average. Its competing phases and elements may have used any of our builds. Put on one zero, their energies agreed within 0.13 meV per atom in nine of ten, but about one magnetic run in fifty ended in another state."}, "notes": ["A learned potential took the relaxation's first steps, and DFT finished it. No distortion of lower symmetry was looked for, except any that an order of spins or orbitals brings, so the crystal may be unstable against one.", "The hull is built from a list of measured and predicted phases of these elements, in the same method. Most of those were relaxed by a learned potential and then loosely by DFT, which in a few left the potential's cell as it was.", "In our tests the cohesive energies of 22 transition metals missed by 0.4 eV per atom on average, and a compound carries its elements' errors in proportion.", "The states at the Fermi level are averaged over about 0.1 eV.", "The formation energy is relative to bcc Rb, ferromagnetic fcc Co (lower in r²SCAN than its usual form) and black As (not its usual form).", "Our list of phases has no other structure of this formula, so none was compared.", "The relaxed crystal is itself among the listed phases, one from the Materials Project.", "r²SCAN puts the magnetic metals Cr, Fe and Co too low in energy beside many of their compounds, so one that has been made can seem unstable, most of all where that element is among its competing phases. In our tests, the formation energies of CoSb, Co₂P, Zr₂Co, HfCo₂, FeGe, FeSi and Cr₃Si lay about 0.1 to 0.2 eV per atom above measured ones, but those of Pt's alloys with Cr or Fe (CrPt₃, FePt, FePt₃ and Fe₃Pt) lay about as far below."], "structure": {"cell": {"a": 3.757, "c": 14.318}, "sites": [["Rb", "2a", 0, 0, 0], ["Co", "4d", 0, 0.5, 0.25], ["As", "4e", 0, 0, 0.3412]], "relaxed_in": "r²SCAN", "before_relaxation": {"source": "a calculated one from the Materials Project", "space_group": "I4/mmm", "cell": {"a": 3.756, "c": 14.285}, "sites": [["Rb", "2a", 0, 0, 0], ["Co", "4d", 0, 0.5, 0.25], ["As", "4e", 0, 0, 0.3415]]}}, "values": {"formation_energy_eV_per_atom": -0.365, "energy_above_hull_meV_per_atom": 0, "cohesive_energy_eV_per_atom": 3.55, "band_gap_eV": 0.0, "states_at_fermi_level_per_eV_per_atom": 0.36, "unenhanced_sommerfeld_coefficient_mJ_per_K2_per_mol_of_atoms": 0.84, "density_g_per_cm3": 5.81, "volume_Å3_per_atom": 20.21, "magnetic_order": "none", "dimensions_of_bonding": 3, "is_polar": false, "nearest_neighbours_Å": {"Co–As": 2.29, "Rb–As": 3.5}, "neighbours": {"Rb": "8 As at 3.50 Å [RbAs₈ cube]", "Co": "4 As at 2.29 Å and 4 Co at 2.66 Å [CoAs₄ tetrahedron]", "As": "4 Co at 2.29 Å and 4 Rb at 3.50 Å"}, "shortest_distances_of_other_pairs_Å": {"Rb–Rb": 3.76}, "lowest_mixture_of_other_formulas": [{"formula": "Rb2As3", "space_group": "Fmmm", "share_of_atoms": 0.5, "formation_energy_eV_per_atom": -0.547, "structure_is_from": "the Materials Project"}, {"formula": "Co", "share_of_atoms": 0.35}, {"formula": "CoAs2", "space_group": "P2_1/c", "share_of_atoms": 0.15, "formation_energy_eV_per_atom": -0.277, "structure_is_from": "the Materials Project"}], "energy_above_that_mixture_meV_per_atom": -50}, "notes_on_the_results": {"notes": ["Through its 4 As, Co shares edges with 4 Co, and corners with 4 Co (Co–As–Co 110°). That count leaves out Rb.", "No lower state came from starting with parallel or opposed spins."]}, "run_times": {"relaxation_and_ground_state": ["The learned potential PET-OMat, first guess at the structure, which DFT may not use (5 atoms): 8 s on 4 vCPUs (AMD EPYC).", "r²SCAN single point, 12 runs: from 3 s (5 atoms, 392 k-points, light settings) to 14 s (10 atoms, 200 k-points, spin-polarised, light settings) on 4 vCPUs (AMD EPYC), summing to 78 s.", "r²SCAN single point (10 atoms, 288 k-points, spin-polarised, light settings): 7 s on 16 vCPUs (AMD EPYC).", "r²SCAN relaxation (5 atoms, 400 k-points, 5 steps): 6 s on 4 vCPUs (AMD EPYC).", "r²SCAN single point with band energies (5 atoms, 512 k-points, bands at 184 k-points): 9 s on 4 vCPUs (AMD EPYC).", "Together these used 8.6 vCPU-minutes."]}}